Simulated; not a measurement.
{"formula": "Sc2RuPdC", "space_group": "P4/mmm", "property": "plasma frequency and Fermi velocity", "method": {"name": "r²SCAN", "program": "The DFT code and BoltzTraP2 26.3.1", "known_error": "In our tests on 28 metals, its plasma frequencies missed the measured ones by 13% in the median and were mostly too high, most of all in the magnets Fe and FeSn, at 1.7 and 2.6 times the measured."}, "notes": ["BoltzTraP2 interpolated the bands from 237 irreducible k-points. The sums over the Fermi surface are at 300 K, without spin–orbit coupling. The plasma frequency is Drude's, unscreened. All electrons are taken to have one mean free path λ, which isn't calculated. Correlations that make electrons heavier are left out."], "values": {"plasma_frequency_eV": 5.47, "rms_fermi_velocity_1e5_m_per_s": 6.2, "resistivity_times_mean_free_path_1e-16_ohm_m2": 10.6, "lowest_plasma_frequency_eV": 4.54, "highest_plasma_frequency_eV": 6.96, "resistivity_times_mean_free_path_along_best_axis_1e-16_ohm_m2": 6.24, "resistivity_times_mean_free_path_along_worst_axis_1e-16_ohm_m2": 16.1}, "structure": {"cell": {"a": 4.529, "c": 3.823}, "sites": [["Sc", "2e", 0, 0.5, 0.5], ["Ru", "1a", 0, 0, 0], ["Pd", "1c", 0.5, 0.5, 0], ["C", "1b", 0, 0, 0.5]], "relaxed_in": "r²SCAN", "starting_structure": "a calculated one from the Alexandria database"}, "ground_state": {"method": "r²SCAN", "program": "dft", "energy_above_hull_meV_per_atom": 100, "magnetic_order": "none"}, "notes_on_the_results": {"notes": ["The plasma frequency is 4.54 eV in the ab plane and 6.96 along c, with a root mean square of 5.47. On their own k-mesh, these sums have 0.47 states per eV and atom at the Fermi level.", "The resistivity times λ is 16.1 × 10⁻¹⁶ Ω m² in the ab plane and 6.24 along c, with a harmonic mean of 10.6."]}, "run_times": {"this_property": ["r²SCAN single point with band energies, 3 runs (5 atoms, 504 k-points): from 10 s (bands at 100 k-points) to 16 s (bands at 320 k-points) on 4 vCPUs (Intel Xeon), summing to 39 s.", "BoltzTraP2, band interpolation and Boltzmann transport, 2 runs (5 atoms, 5 bands): 8 s (237 irreducible k-points) and 9 s (100 irreducible k-points) on 4 vCPUs (AMD EPYC).", "Together these used 3.7 vCPU-minutes."]}}